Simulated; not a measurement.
{"formula": "Y5Nb2O12", "space_group": "C2/m", "property": "Bader charges", "method": {"name": "r²SCAN, with Bader's analysis of the density", "program": "our DFT code", "known_error": "In our tests on over 100 crystals, our DFT code's and VASP's mean charges of an element differed by 0.01 e in the median, and by about 0.3 e at most, in perchlorates, where our DFT code's match a calculation with all the electrons."}, "notes": ["Sites are numbered by element in the order of the structure's list, and are given only where an element's atoms differ by 0.05 e or more.", "A Bader charge is not an oxidation state: in a salt it's usually smaller, and in an alloy it also counts how the atoms share the space.", "Our own script averages the atoms' charges, and gives any maximum of the density on a bond between two like atoms of a non-metal or metalloid to those atoms.", "The remaining notes are on the crystal's structure and ground state.", "r²SCAN can choose the wrong magnetic order, or give one to a crystal that really has none."], "caution": "The crystal's structure or ground state is in some doubt; see the notes after the results.", "structure": {"cell": {"a": 12.321, "b": 5.88, "c": 7.391, "beta": 107.57}, "sites": [["Y", "2a", 0, 0, 0], ["Y", "4i", 0.3021, 0, 0.1372], ["Y", "4i", 0.3095, 0, 0.6753], ["Nb", "4h", 0, 0.2368, 0.5], ["O", "4i", 0.0008, 0, 0.3043], ["O", "4i", 0.4993, 0, 0.6903], ["O", "8j", 0.1541, 0.2509, 0.074], ["O", "8j", 0.1652, 0.2652, 0.5846]], "relaxed_in": "r²SCAN", "starting_structure": "a calculated one from the Alexandria database"}, "values": {"mean_charges_e": {"Y": 2.25, "Nb": 2.63, "O": -1.38}, "charges_of_unlike_sites_e": {"Y1": 2.29, "Y2": 2.23, "Y3": 2.26, "O1": -1.3, "O2": -1.35, "O3": -1.46, "O4": -1.35}, "mean_basin_volumes_Å3": {"Y": 12.6, "Nb": 9.3, "O": 14.5}}, "ground_state": {"method": "r²SCAN", "program": "our DFT code", "energy_above_hull_meV_per_atom": 17, "magnetic_order": "antiferromagnetic"}, "notes_on_the_results": {"notes": ["The remaining notes are on the crystal's structure and ground state.", "Where a spin is spread over several atoms, as here, the gap in r²SCAN was typically about half of HSE06's in our tests."]}, "run_times": {"this_property": ["Our DFT code, r²SCAN single point with Bader charges (38 atoms, 80 k-points, spin-polarised): 75 s on 16 vCPUs (AMD EPYC)."]}}